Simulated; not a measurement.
{"formula": "La3Au9Sn2", "space_group": "Immm", "property": "optical response and colour of a metal", "method": {"name": "r²SCAN", "program": "dft", "known_error": "In our tests on 21 metals, its reflectance near 633 nm missed the measured one by 4 percentage points in the median, but by 19 to 28 in copper, TiN and AuAl₂, and in an earlier test by 38 in VN."}, "notes": ["The spectrum is that of independent particles, without local fields or spin–orbit coupling. The free electrons' damping isn't calculated, but taken as 0.1 eV. The transitions between bands are smeared by 0.1 eV, and their lifetimes, which would smooth peaks and dips, are left out.", "A reflectance is a flat surface's at normal incidence, and the colour is that of its mirror reflection in daylight. They and ε are means over polarisations. The film is free-standing and has that mean ε, and the sunlight is AM1.5G. The sphere is far smaller than the wavelength, and a value for a range is a mean over photon energy.", "r²SCAN puts the filled d bands of Au too high, so any transitions from them begin too low, in a true metal by some tenths of an eV. r²SCAN misplaces the f levels of La, so the transitions from or to them are unreliable.", "The lowest plasmon is taken as the first energy at which ε₁ rises through zero with an ε₂ under 2, or under 5 if that zero is sharp. The strongest peak of energy loss can lie far higher. Over 8 eV ε₁ often grazes zero, so the plasmon can be many eV wide, and another zero could have counted. Its energy hasn't been tested against measurement."], "values": {"unscreened_plasma_energy_of_free_electrons_eV": 3.49, "least_unscreened_plasma_energy_over_polarisations_eV": 2.9, "polarisation_of_plasmon_and_onset": "along a", "lowest_plasmon_eV": 11.58, "interband_onset_eV": null, "reflectance_percent": {"450 nm": 49, "550 nm": 61, "633 nm": 65, "650 nm": 66}, "permittivity_at_633_nm": {"ε1": -10, "ε2": 17}, "interband_ε2": {"0.5 eV": 93, "0.75 eV": 73, "1 eV": 52, "1.25 eV": 36, "1.5 eV": 25, "2 eV": 16, "3 eV": 9.0, "5 eV": 6.6}, "plasmonic_quality_−ε1/ε2_at_633_nm": 0.61, "colour_CIELAB": {"L*": 82, "a*": 0, "b*": 11, "C*": 11}, "sunlight_absorbed_by_an_opaque_piece_percent": 35, "daylight_through_a_10_nm_film_percent": 31, "width_of_hyperbolic_range_eV": 0.0, "absorption_of_a_small_sphere_in_water_um2_per_um3": {"400 to 700 nm": 23, "700 to 1350 nm": 4.3}, "mean_interband_ε2_from_800_to_2500_nm": 53}, "structure": {"cell": {"a": 4.563, "b": 10.177, "c": 13.619}, "sites": [["La", "2a", 0, 0, 0], ["La", "4i", 0, 0, 0.2945], ["Au", "2d", 0.5, 0, 0.5], ["Au", "8l", 0, 0.2878, 0.1389], ["Au", "8l", 0, 0.3672, 0.3415], ["Sn", "4h", 0, 0.1955, 0.5]], "relaxed_in": "r²SCAN", "starting_structure": "a calculated one from the Alexandria database"}, "ground_state": {"method": "r²SCAN", "program": "dft", "energy_above_hull_meV_per_atom": 60, "magnetic_order": "none"}, "notes_on_the_results": {"notes": ["The free electrons' plasma energy is 3.49 eV (4.2 along a, 3.3 along b and 2.9 along c). The plasmon is given for light polarised along a, where the crystal conducts best. That polarisation's ε₁ first rises through zero at 4.61 eV, but with an ε₂ of 7.0 that is too damped to count as a plasmon. The lowest zero that is sharp, or has little loss, is the plasmon at 11.58 eV.", "For light polarised along a, the ε₂ of the transitions between bands is already over 1 at 0.3 eV, the lowest energy that is looked at, so no onset is given. A clear window, in which it stays under 1 just above the plasmon, is looked for only where the plasmon lies under 5 eV.", "At 633 nm, by axis, ε is −14 + 17i along a, −12 + 16i along b and −5.0 + 17i along c. Depending on the polarisation, it reflects 70% along a, 68% along b and 58% along c, a contrast of 13 points by the unrounded values.", "The absorption of a small sphere of it in water has no strong, clear peak between 0.5 and 5 eV, but rises to 74 μm² per μm³ by 5 eV. The sphere's plasmon needs ε₁ near −3.5 and a small ε₂.", "From 3.38 eV to 4.46 eV, ε₁ is negative for one polarisation and positive for another, and that is the widest of several such stretches. But to count as hyperbolic it has to be larger in size than ε₂ in both, and no such range is 0.05 eV wide. Within that stretch it comes nearest at 4.20 eV, where ε is −0.16 + 6.9i along a, 0.80 + 8.1i along b and −1.8 + 8.7i along c."]}, "run_times": {"this_property": ["r²SCAN single point with independent-particle optics (14 atoms, 288 k-points, 144-point k-mesh for the optics, 243 bands, k·p interpolation between the k-points): 81 s on 16 vCPUs (Intel Xeon)."]}}